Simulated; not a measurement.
{"formula": "Ag2NpO4", "space_group": "C2/m", "property": "orbital make-up of the electronic states", "method": {"name": "r²SCAN+U (U = 1 eV on Np), with Löwdin's projections of the states", "program": "dft", "known_error": "We haven't tested it with a U on an f shell, and without a U another choice of orbitals often changes a share by 10 to 60% of itself, and typically moves a centre by 0.1 eV, or by 0.3 for an early metal's d and 0.7 for a metal's p."}, "notes": ["The DFT code projects the states on free atoms' orbitals, made orthogonal by Löwdin's method, and our own script averages over energy, so counts and shares are approximate.", "A shell's centre is the mean energy of the middle 80% of its filled states, over all its element's atoms, and its marks are the means around their 10% and 90% points. Its count includes its share of the bonds, so a formally empty shell has one too.", "What a shell has below the lowest energy that is counted, as in the 2s bands of N, O and F, is left out, so its count can be short.", "Energies are from the valence-band top, and states are counted down to −12 eV. A shell may have gaps between its marks, so its centre is a mean and needn't be a level. Weight in a distant band can pull a mark far out, and the centre too.", "The U lowers the filled states of the shell that it acts on and raises the empty ones, so these figures depend on its size.", "In reality the 5f states of Np are much changed by spin–orbit coupling and by correlation, which are left out, so their figures are only a rough guide.", "The shares of the highest filled and the lowest empty state are means over any states that are degenerate with them. Those within 0.3 eV can differ, since a flatter band nearby can outweigh that state.", "The rest of the states lies in shells that aren't named, such as most elements' outer s, or in no orbital, as between the atoms. Most metals' empty p shells aren't projected on, so their neighbours' counts and shares take in part of that weight.", "The d shell of Np is wide enough to take in part of the neighbours' states, so its weight in the filled states can be too high.", "The remaining notes are on the crystal's structure and ground state.", "The ground state's moments on neptunium are the spins alone, without the orbital moments that spin–orbit coupling brings. The real moments on neptunium, and their order, may be quite different, or they may vanish.", "With spin–orbit coupling a gap in r²SCAN+U is usually too narrow, so it needn't be nearer the real one than the gap without.", "r²SCAN+U can choose the wrong magnetic order, or give one to a crystal that really has none."], "caution": "The crystal's structure or ground state is in some doubt; see the notes after the results.", "structure": {"cell": {"a": 12.773, "b": 3.491, "c": 5.138, "beta": 114.68}, "sites": [["Ag", "4i", 0.2993, 0, 0.2619], ["Np", "2a", 0, 0, 0], ["O", "4i", 0.1421, 0, 0.3375], ["O", "4i", 0.4433, 0, 0.1581]], "relaxed_in": "r²SCAN+U (U = 1 eV on Np)", "starting_structure": "a calculated one from the Alexandria database"}, "values": {"filled_shells": {"Ag 4d": {"electrons_per_atom": 9.7, "centre_eV": -2.46, "lower_mark_eV": -4.2, "upper_mark_eV": -0.9}, "Np 6d": {"electrons_per_atom": 1.7, "centre_eV": -4.18, "lower_mark_eV": -5.4, "upper_mark_eV": -1.6}, "Np 5f": {"electrons_per_atom": 3.6, "centre_eV": -2.0, "lower_mark_eV": -4.1, "upper_mark_eV": -0.6}, "O 2p": {"electrons_per_atom": 4.6, "centre_eV": -3.24, "lower_mark_eV": -5.1, "upper_mark_eV": -1.0}}, "shares_within_0.3_eV_of_the_valence_band_top_percent": {"Ag 4d": 47, "O 2p": 34, "Np 5f": 11, "Np 6d": 2, "the rest": 6}, "shares_within_0.3_eV_of_the_conduction_band_bottom_percent": {"Np 5f": 88, "O 2p": 7, "Ag 4d": 1, "Np 6d": 1, "the rest": 3}, "shares_of_the_highest_filled_state_percent": {"O 2p": 40, "Ag 4d": 40, "Np 5f": 14, "Np 6d": 1, "the rest": 6}, "shares_of_the_lowest_empty_state_percent": {"Np 5f": 89, "O 2p": 7, "Ag 4d": 1, "the rest": 3}}, "ground_state": {"method": "r²SCAN+U", "program": "dft", "energy_above_hull_meV_per_atom": 0, "magnetic_order": "antiferromagnetic"}, "notes_on_the_results": {"notes": ["The remaining notes are on the crystal's structure and ground state.", "The electrons with a U may settle in several states, and this is the lowest that a search found in this cell."]}, "run_times": {"this_property": ["r²SCAN+U single point with density of states (14 atoms, 120 k-points, 1,080-point k-mesh for the density of states, spin-polarised): 2.1 min on 16 vCPUs (Intel Xeon)."]}}